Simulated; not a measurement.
{"formula": "MgInAlTe4", "space_group": "I-4", "property": "point defect", "of": {"defect": "In on Mg's site"}, "method": {"name": "r²SCAN+rVV10 supercell at one k-point, searched from several starting structures in PBEsol, corrected for its size, and set against HSE06's band edges", "program": "VASP 6.6.1, with our DFT code for the band edges and the permittivity, and pydefect 0.10.1 for the correction"}, "notes": ["Charges from +1 to −1 were calculated, in a supercell of 56 atoms whose images lie 12.4 Å apart. There, at one mean-value k-point, away from Γ, VASP relaxed twelve defect structures with PBEsol, and then, with r²SCAN+rVV10, the best at each charge that the defect held. A relaxation stops, often at its first step in the second functional, once it is predicted to gain under 4 meV more in the first or 8 meV in the second, and that gain is counted. One that runs out of steps may have up to 50 meV left. The size correction (after Kumagai and Oba) uses a static permittivity of 9.2 to 10.1 by axis.", "Only the nearest neighbours are listed, so longer bonds may be left out.", "The remaining notes are on the crystal's structure and ground state.", "The gap in r²SCAN+rVV10 is typically 20 to 30% too narrow, by our tests.", "With spin–orbit coupling a gap in r²SCAN+rVV10 is usually too narrow, so it needn't be nearer the real one than the gap without."], "caution": "Some of these results are doubtful; see the notes after them.", "structure": {"cell": {"a": 6.198, "c": 12.212}, "sites": [["Mg", "2a", 0, 0, 0], ["In", "2c", 0, 0.5, 0.25], ["Al", "2b", 0, 0, 0.5], ["Te", "8g", 0.2144, 0.2608, 0.6303]], "relaxed_in": "r²SCAN+rVV10", "starting_structure": "a calculated one, made by putting other elements into a structure from the Materials Project or the Crystallography Open Database and relaxing it with the learned potential PET-OMat"}, "values": {"host_band_gap_eV": 2.18, "stable_charges": null, "transition_levels": [{"charges": "+1/0", "above_valence_band_eV": null, "below_conduction_band_eV": null}, {"charges": "0/-1", "above_valence_band_eV": null, "below_conduction_band_eV": null}], "formation_energy_with_fermi_level_at_valence_band_top_eV": {"+1": -1.11, "0": null, "-1": 2.69}, "formation_energy_with_fermi_level_in_mid_gap_eV": null, "growth_for_these_energies": {"favours_the_defect": "most", "chemical_potentials_from_elements_at_0_K_eV": {"In": -0.52, "Mg": -1.81}, "in_equilibrium_with": ["solid MgAl₂Te₄ (structure by analogy)", "solid InTe (structure by analogy)", "solid In₇Te₁₀ from the Materials Project"]}, "opposite_growth": {"chemical_potentials_from_elements_at_0_K_eV": {"In": -0.98, "Mg": -1.97}, "in_equilibrium_with": ["solid MgAl₂Te₄ (structure by analogy)", "solid MgTe from the Materials Project", "solid MgTe₂ from the Materials Project"], "adds_to_formation_energy_eV": 0.3}, "unpaired_electrons": {"+1": 0, "0": 1, "-1": 0}}, "ground_state": {"method": "r²SCAN+rVV10", "program": "our DFT code", "energy_above_hull_meV_per_atom": 0, "magnetic_order": "none"}, "notes_on_the_results": {"notes": ["Aligned by the mean electrostatic potential, HSE06's valence-band top lies 0.25 eV below r²SCAN+rVV10's, and its conduction-band bottom 0.18 eV above r²SCAN+rVV10's, whose gap is 1.75 eV with the supercell's settings. These values leave out spin–orbit coupling, which narrows the ground state's gap by 0.24 eV. Unless it is said below, a deep level stays put while those edges move, so its depth changes by that edge's shift.", "The charges' crossing (+1/−1) lies 1.90 eV above the valence-band top.", "At a charge of +1, it has 4 Te at 2.82 Å, where Mg had 4 Te at 2.80 Å. At a charge of −1, it has 4 Te at 3.06 to 3.33 Å, 1 In at 3.53 Å and 1 Al at 3.64 Å, where Mg had 4 Te at 2.80 Å, and lies 1.0 Å off the site. At a charge of 0 the defect has the localised electron. 36% of its orbital is on one In, with 50% in all on four Te nearby. The In's 4 bonds to Te, of 2.82 Å, lengthen by 0.16 Å.", "The following capture's numbers are only for information, and aren't settled, since the energy of one of its two charges isn't. At a charge of 0 the defect can capture a hole from the valence-band top, which frees 1.79 eV. The atoms then move, by 4.3 amu^½ Å in mass-weighted distance, and give 0.39 eV to phonons, so the emission peaks at 1.40 eV. Of that relaxation, 0.05 eV is the correction for the cell's size, mostly for the ions' polarisation beyond it. The motion and its forces are only those within the cell. By the forces that set off that motion, the phonons' mean energy is 17 meV, and so the Huang–Rhys factor is 23. That makes the band 0.19 eV wide at half its height in the cold, and 0.34 eV at 300 K. The two states' parabolas cross 1.3 eV up, which is the classical barrier to capture without light. Any error in HSE06's gap passes into these energies.", "At a charge of 0 the electron is loosely trapped. In our tests such ones came out up to 1.1 eV deeper than in HSE06, so that charge's energy and levels aren't settled. That charge may be the lowest in mid-gap, so the energy there isn't settled.", "These numbers aren't settled, and are only for information. The charges that came out stable are +1, 0 and −1. With the Fermi level at the valence-band top, the formation energy came out at 0.68 eV at a charge of 0. A localised carrier's energy is from an orbital of the distorted cell without it, and moves with its band edge from r²SCAN to HSE06. Counted from the valence-band top, the runs put the level (+1/0) at 1.79 eV and the level (0/−1) at 2.01 eV. In mid-gap the formation energy came out at −0.02 eV.", "With the Fermi level less than 1.11 eV above the valence-band top its energy is below zero, so it would form until it had pushed the Fermi level back."], "on_the_method": {"known_error": "This sort of defect wasn't checked systematically, but donors' levels deeper than 0.1 eV were 0.4 eV from measured ones on average, and anion vacancies' 0.6 eV; formation energies were 0.5 eV off for Schottky and Frenkel pairs, nearly all in halides, and a like calculation of neutral oxygen vacancies was 0.8 eV off."}}, "run_times": {"this_property": ["Our DFT code, r²SCAN single point, 2 runs (7 atoms): 9 s (36 k-points) and 17 s (200 k-points) on 4 vCPUs (AMD EPYC).", "Our DFT code, r²SCAN single point with band energies, 2 runs (7 atoms, 36 k-points): 12 s (bands at 27 k-points) and 20 s (bands at 62 k-points) on 4 vCPUs (AMD EPYC).", "Our DFT code, HSE06 single point with band energies (7 atoms, 4×4×4 k-mesh, bands at 2 k-points): 43 s on 16 vCPUs (AMD EPYC).", "Our DFT code, r²SCAN single point with band energies (7 atoms, 75 k-points, bands at 4 k-points): 11 s on 4 vCPUs (Intel Xeon 6975P-C).", "Our DFT code, r²SCAN DFPT Γ-point phonons, permittivity and Born charges with their ground state (7 atoms, 75 k-points, 7×7×7 k-mesh for the density and further k-points of its own for the field's response): 2.9 min on 4 vCPUs (AMD EPYC).", "pydefect, finite-size charge corrections, 18 runs: 2 to 3 s each on 4 vCPUs (AMD EPYC), summing to 51 s.", "Its runs, timed or not, include those on the perfect crystal, and any on an element, but not those behind its hull of competing phases."]}}